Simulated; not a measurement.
{"formula": "Y2Se2S", "space_group": "Immm", "property": "band gap under pressure", "method": {"name": "r²SCAN+rVV10, from cells of slightly less and more volume with the shape and atoms relaxed, at 0 K", "program": "dft", "known_error": "In our tests of r²SCAN on nine mostly stiff crystals without moments, the gap's dE/d ln V was on average 1.0 eV from the measured one and its dE/dP 7 meV per GPa, though a soft crystal's error per GPa can be many times that."}, "notes": ["The remaining notes are on the crystal's structure and ground state.", "The gap in r²SCAN+rVV10 is typically 20 to 30% too narrow, by our tests."], "values": {"gap_slope_with_pressure_meV_per_GPa": -63.6, "gap_slope_with_log_volume_eV": 3.0, "least_direct_gap_slope_with_log_volume_eV": 2.2, "hydrostatic_bulk_modulus_GPa": 47.1}, "structure": {"cell": {"a": 3.971, "b": 5.656, "c": 12.222}, "sites": [["Y", "4i", 0, 0, 0.1567], ["Se", "4j", 0.5, 0, 0.3223], ["S", "2b", 0, 0.5, 0.5]], "relaxed_in": "r²SCAN+rVV10", "starting_structure": "a calculated one, made by putting other elements into a structure from the Materials Project or the Crystallography Open Database and relaxing it with the learned potential PET-OMat"}, "ground_state": {"method": "r²SCAN+rVV10", "program": "dft", "energy_above_hull_meV_per_atom": 37, "band_gap_eV": 1.4, "magnetic_order": "none"}, "notes_on_the_results": {"notes": ["With 2% less and more volume (steps of 0.02 in ln V), and the shape and atoms relaxed, the pressure changes by +0.97 and −0.91 GPa, which is a bulk modulus of 47.1 GPa. Each 1% of volume changes a by 0.25%, b by 0.17% and c by 0.58%.", "The r²SCAN+rVV10 gap changes by −61 meV when squeezed and by +59 meV when stretched, so dE/d ln V is 3.00 eV and dE/dP is −63.6 meV per GPa.", "The least direct gap changes by −45 meV when squeezed and by +43 meV when stretched, so its dE/d ln V is 2.20 eV and its dE/dP is −46.6 meV per GPa.", "The remaining notes are on the crystal's structure and ground state.", "The crystal lies 37 meV per atom above another structure of this formula, one built by analogy with a form of Sm₂Se₂S, in space group Cmcm."]}, "run_times": {"this_property": ["r²SCAN+rVV10 relaxation in a fixed cell, 6 runs (5 atoms, 320 k-points): from 5 s (1 step) to 10 s (3 steps) on 16 vCPUs (AMD EPYC), summing to 49 s.", "r²SCAN+rVV10 single point with band energies, 3 runs (5 atoms, 64 k-points, bands at 58 k-points): 6 to 7 s each on 4 vCPUs (AMD EPYC), summing to 19 s.", "Together these used 14 vCPU-minutes."]}}